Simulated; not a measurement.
{"formula": "Ta2V0.25Ni0.75O6", "space_group": "P4_2/mnm", "property": "random alloy", "of": {"alloy": "Ta2V1-xNixO6", "x": 0.75}, "method": {"name": "r²SCAN+U (U = 2.4 eV on Ni and 1 eV on V) on a special quasirandom cell of 108 atoms, at 0 K and without the entropy of mixing; the gap is HSE06's without spin–orbit coupling, from that cell's highest filled level to its lowest empty one", "program": "The DFT code, and icet 4.0 for the arrangement", "known_error": "In our tests on 44 magnetic insulators of 3d metals, HSE06 missed the measured gap, mostly an edge of absorption, by 0.7 eV on average, and was usually too wide."}, "notes": ["The gap is that of one small arrangement, whose outermost levels may lie on a few atoms, so it can differ in a larger cell.", "In our tests two codes' mixing energies differed by up to 1.3 meV per atom, which here would be 0.06 eV in the interaction parameter.", "r²SCAN+U can choose the wrong magnetic order for an end member, or give one to a crystal that really has none.", "The cell holds only 3 V atoms, so it is a rough stand-in for a random alloy.", "The distances are means over each shared site's 6 nearest atoms.", "The formation energy is relative to bcc Ta, Ni's fitted energy, V's fitted energy and O₂'s fitted energy."], "caution": "Some of these results are doubtful; see the notes after them.", "structure": {"cell": {"a": 4.742, "c": 9.122}, "sites": [["Ta", "4e", 0, 0, 0.3312], [{"V": 0.25, "Ni": 0.75}, "2a", 0, 0, 0], ["O", "4f", 0.3107, 0.3107, 0], ["O", "8j", 0.2966, 0.2966, 0.325]], "relaxed_in": "r²SCAN+U", "starting_structure": "one between the relaxed Ta2VO6 and NiTa2O6, both begun in the structure of Ta2VO6, which is a measured one from the Crystallography Open Database"}, "values": {"band_gap_eV": 1.59, "mixing_energy_meV_per_atom": 0.4, "interaction_parameter_eV_per_shared_site": 0.02, "formation_energy_eV_per_atom": -2.854, "net_spin_moment_μB_per_atom": null, "mean_sizes_of_spin_moments_in_atomic_spheres_μB": {"Ni": 1.71, "V": 2.13}, "density_g_per_cm3": 8.33, "volume_Å3_per_atom": 11.4, "volume_above_vegards_law_percent": 0.0, "mean_nearest_neighbour_distances_Å": {"V–O": 2.11, "Ni–O": 2.09}}, "ground_state": {"method": "r²SCAN+U", "program": "dft", "energy_above_hull_meV_per_atom": 7}, "notes_on_the_results": {"notes": ["Among measured and predicted phases the hull is of NiTa2O6 (P4_2/mnm), Ta2O5 (C2/c), TaVO4 (I4_1md) and Ni, and lies 7 meV per atom below the end members in this structure, from which the mixing energy is taken.", "The cell's spins were started in the antiferromagnetic order that was found for NiTa2O6. No other start was tried, so a lower state may exist, and a real alloy's spins may be disordered. The mixing energy is taken from each end member's own lowest state, which for Ta2VO6 is antiferromagnetic.", "The cell's net moment of 0.01 μB per atom doesn't count as a value, since it depends on how this one arrangement shares the atoms between the two directions of spin.", "The structure is the supercell's average, in Ta2VO6's symmetry, and the atoms lie up to 0.04 Å from its sites. A learned potential took the relaxation's first steps, and DFT finished it.", "The lowest calculated mixture of competing phases rests on the fitted energy of Ni, with which that metal's compounds are usually off by 0.1 eV for each of its atoms, and seldom by over 0.3. Alloys and other metal-rich compounds of Ni are left out in r²SCAN+U, and one of them might lower the mixture."]}, "run_times": {"this_property": ["r²SCAN+U single point, 7 runs (18 atoms): from 8 s (100 k-points, light settings) to 17 s (192 k-points, spin-polarised) on 4 vCPUs (AMD EPYC), summing to 82 s.", "r²SCAN+U single point, 6 runs (spin-polarised): from 8 s (18 atoms, 256 k-points) to 27 s (36 atoms, 64 k-points, light settings) on 16 vCPUs (AMD EPYC), summing to 93 s.", "r²SCAN+U relaxation (18 atoms, 100 k-points, spin-polarised, 6 steps): 11 s on 16 vCPUs (AMD EPYC).", "r²SCAN+U single point with band energies, 3 runs (36 atoms, spin-polarised): from 20 s (32 k-points, bands at 14 k-points) to 72 s (96 k-points, bands at 61 k-points) on 16 vCPUs (AMD EPYC), summing to 2.4 min.", "r²SCAN+U+SOC single point with band energies (36 atoms, 32 k-points, bands at 14 k-points): 4.9 min on 16 vCPUs (AMD EPYC).", "The learned potential PET-OMat, first guess at the structure, which DFT may not use (18 atoms): 9 s on 4 vCPUs (AMD EPYC).", "r²SCAN+U single point, 7 runs: from 7 s (18 atoms, 75 k-points, light settings) to 30 s (36 atoms, 32 k-points, spin-polarised, light settings) on 4 vCPUs (AMD EPYC), summing to 1.8 min.", "r²SCAN+U single point, 5 runs (spin-polarised): from 9 s (18 atoms, 192 k-points) to 7.3 min (108 atoms, 45 k-points) on 16 vCPUs (AMD EPYC), summing to 8.8 min.", "r²SCAN+U relaxation, 2 runs (spin-polarised): 7 s (18 atoms, 75 k-points, 5 steps) and 8.9 min (108 atoms, 18 k-points, 7 steps) on 16 vCPUs (AMD EPYC).", "r²SCAN+U single point with band energies, 4 runs (spin-polarised): from 62 s (36 atoms, 96 k-points, bands at 15 k-points) to 16 min (108 atoms, 45 k-points, bands at 88 k-points) on 16 vCPUs (AMD EPYC), summing to 29 min.", "The learned potential PET-OMat, relaxations of the shaken end members, with the choice of their supercell (108 atoms): 34 s on 4 vCPUs (Intel Xeon).", "icet and the learned potential PET-OMat, search for a special quasirandom structure, and its relaxation to start DFT from (108 atoms): 46 s on 4 vCPUs (Intel Xeon).", "HSE06 single point with band energies (108 atoms, 8 k-points, bands at 3 k-points, spin-polarised): 8.4 min on 32 vCPUs (AMD EPYC).", "Together these used 20 vCPU-hours.", "Of these, the runs added for a random alloy's supercell (methods run: r²SCAN+U, a learned potential, HSE06) used 18 vCPU-hours.", "A calculation may also rest on runs that weren't added for it.", "Its runs, timed or not, include those on its pure end members."]}}